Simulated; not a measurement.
{"step": "Ti(CH3)2* → Ti(CH3)* + CH3*", "face": "Ti₅Si₃(0001)", "about": "Part of a network of reactions for the thermal atomic layer deposition of Ti5Si3 on itself. The slab was cut from the crystal at rev-vdW-DF2's lattice (a = 7.444, c = 5.105 Å), and is 7.7 Å thick, with its lowest 53% of atoms held and Si and Ti outermost. In rev-vdW-DF2 it had the lowest surface energy of 13 endings of 3 low-index faces that aren't polar, each in its smallest cell, at chemical potentials midway between those of the film's equilibria with its two neighbouring solids. It's a magnet in rev-vdW-DF2, with up to 0.3 μB on an atom, and the learned potentials that proposed its structures take no spin. In rev-vdW-DF2's tests of this slab with Cl, CO and an adatom, a finer k-mesh than the energies' moved an energy of adsorption by up to 0.005 eV (0.2%), and more held layers by 0.08 eV (3.8%), where the percentages are of those energies' mean size. The moments lie in the slab's held underside, and the calculated crystal has none. They vary by a few μB a cell with the method and the k-mesh, at little cost in energy. r²SCAN+rVV10 would make the clean slab a stronger magnet, and 10 meV an atom lower than without spin, but that state isn't used.", "method": "Plane-wave PAW DFT in our DFT code. rev-vdW-DF2 made the structures and vibrations, from starts that learned potentials proposed, and r²SCAN+rVV10, optB88-vdW and RPBE are single points on those structures. optB88-vdW is close kin to rev-vdW-DF2, so their agreement shows little, and RPBE has no dispersion, so it binds large fragments too weakly. A star marks what is adsorbed. Each fragment is alone in its cell on a clean face, where a film that grows is crowded and rough. Energies are electronic, with no zero-point energy unless they say so. The slab is Ti54Si36, with its lowest 48 atoms held, in a cell of 1.44 nm² by 25 Å, with a dipole correction. Its k-mesh is 2×2 shifted for structures and 3×3 shifted for energies, which are extrapolated from a Gaussian smearing of 0.2 eV. Each energy had a search for lower electronic states. rev-vdW-DF2's also tested for a magnet, and the other methods have spin only where it found one. Wavenumbers are with the slab held still, so by the reduced mass the stretch of a bond to one of its atoms is too low, by up to about half where that atom is much the lighter. Reactants and products are each at their lowest found, and apart, from runs that aren't among those timed here. Atoms count as bonded within 1.22 times the sum of their covalent radii plus 0.1 Å, and hollows of different stacking aren't told apart.", "search": "The learned potential PET-MAD began 18 scans and 40 guesses with the bonds half made, and refined the lowest, which it also tried at 24 other places. Another learned potential climbed from 32 copies of the lowest tops. DFT tried 2 of the lowest paths, and a lower one may exist. Moves between sites and conformers are taken to be faster than the step. One calculator jumped between all these structures, which is the likely cause of any warning on its trajectory's energy.", "known_errors": ["Against 15 barriers of small molecules on Ru, Rh, Ir and NiAl, derived from measurements (three are those of functionals that match molecular beams, one of them RPBE), the mean absolute error was 0.41 eV (46% of the mean size) in rev-vdW-DF2, 0.50 (55%) in r²SCAN+rVV10, 0.35 (39%) in optB88-vdW and 0.16 (18%) in RPBE. On average rev-vdW-DF2 put the 7 from the gas 0.56 eV (77%) too low, the 5 splittings on the surface 0.29 eV (31%) too low and the 3 recombinations 0.28 eV (22%) too high. In rev-vdW-DF2, 29 differences between them of over 0.2 eV (0.87 on average) were 58% off, and 86% had the right sign. So rev-vdW-DF2 missed our pass mark (0.2 eV and 25%, with differences under 50% off and 85% right in sign). RPBE met it. Trends between faces are barely tested. No measured case had a halogen, a precursor or a large ligand, or was on Mo or a silicide.", "In all 26 whole reactions that were checked against tabulated enthalpies (of metal halides, carbonyls and RuO₄), all four methods put the way from the gaseous precursor to the film too far uphill, by a mean 1.6 to 1.9 eV a molecule (47% to 57% of the mean size). Their spread doesn't show this error, and how it's shared among the steps is unknown.", "A random 162 steps were searched again on PET-MAD alone, about three times as hard and from another seed. In rev-vdW-DF2 its top was over 0.1 eV lower (about 14% of a typical barrier) in 24, and that much higher in 11. Only 10 of the lower ones were converged saddles that lead to the products, and those were at most 0.5 eV lower.", "As a test of the program alone, VASP made r²SCAN+rVV10 single points on the same structures for 1099 steps of smaller fragments without spin. Its barriers differed from our DFT code's by a mean 0.004 eV (0.6% of their mean size), and by at most 0.03."], "outcome": "The top is a saddle that was converged on DFT's forces, with a negative curvature along its mode. DFT relaxations from its two sides gave the structures before and after it. Those could stop at 0.05 eV/Å, so either may be a shelf and no true minimum.", "top_above_the_reactants_eV": {"rev-vdW-DF2": 0.62, "r²SCAN+rVV10": 0.7, "optB88-vdW": 0.62, "RPBE": 0.69, "range": "0.08 eV, 12% of their mean size (0.08 eV without RPBE)"}, "reaction_energy_eV": {"rev-vdW-DF2": -0.58, "r²SCAN+rVV10": -0.57, "optB88-vdW": -0.53, "RPBE": -0.42, "range": "0.16 eV, 30% of their mean size (0.05 eV without RPBE)", "signs": "agree"}, "rates": {"about": "By transition-state theory, at kT/h over the highest in free energy of the top and the two sides, with no tunnelling, diffusion or count of equivalent paths. Where two fragments meet, a constant is per site, and is to be multiplied by both coverages. The adsorbate's atoms vibrate harmonically on a rigid slab, with imaginary modes and those under 50 cm⁻¹ raised to that, which understates the entropy of what is loosely bound.", "°C": [200, 300, 400], "forward": {"rev-vdW-DF2_zero_point_change_to_the_top_eV": -0.02, "rev-vdW-DF2_prefactor_over_the_top_at_300_°C_per_s": "2.4e+12", "log10_rate_constant_per_s": {"rev-vdW-DF2": [6.0, 7.1, 7.9], "r²SCAN+rVV10": [5.1, 6.4, 7.3], "optB88-vdW": [6.0, 7.1, 7.9], "RPBE": [5.2, 6.5, 7.4], "range": [0.9, 0.7, 0.6], "range_without_RPBE": [0.9, 0.7, 0.6]}}, "backward": {"rev-vdW-DF2_zero_point_change_to_the_top_eV": -0.04, "rev-vdW-DF2_prefactor_over_the_top_at_300_°C_per_s": "1.1e+13", "log10_rate_constant_per_s": {"rev-vdW-DF2": [0.6, 2.8, 4.4], "r²SCAN+rVV10": [-0.1, 2.2, 3.9], "optB88-vdW": [1.1, 3.2, 4.8], "RPBE": [1.5, 3.6, 5.0], "range": [1.6, 1.4, 1.1], "range_without_RPBE": [1.2, 1.0, 0.9]}}}, "in_rev-vdW-DF2": {"apart": {"Ti(CH3)2*": "Ti to 3 Si and 3 Ti; C to 1 Ti (×2)", "Ti(CH3)*": "Ti to 3 Si and 4 Ti; C to 1 Ti", "CH3*": "C to 3 Ti"}, "along_the_path": {"before": {"eV_against_the_top_on_the_structures_mesh": -0.61, "parting_Ti1–C6_Å": 2.19, "bonded": "Ti to 3 Si and 3 Ti; C to 1 Ti (×2)"}, "top": {"eV_against_the_top_on_the_structures_mesh": 0.0, "parting_Ti1–C6_Å": 2.73, "bonded": "Ti to 3 Si and 4 Ti; C to 1 Ti (×2)"}, "after": {"eV_against_the_top_on_the_structures_mesh": -1.16, "parting_Ti1–C6_Å": 4.34, "bonded": "Ti to 3 Si and 4 Ti; C to 1 Ti; C to 3 Ti; H to 1 Ti"}}, "at_the_top": {"bonds_to_the_slab_Å": {"Ti1–Ti(s)": [2.52, 2.85, 3.05, 3.39], "Ti1–Si(s)": [2.56, 2.67, 2.68], "C2–Ti(s)": [2.28], "C6–Ti(s)": [2.29]}, "own_bonds_Å": {"Ti1–C2": 2.29, "C2–H3": 1.1, "C2–H4": 1.11, "C2–H5": 1.12, "C6–H7": 1.12, "C6–H8": 1.13, "C6–H9": 1.11}, "bader_charge_e": -0.08, "bader_charges_e": {"Ti1": 1.12, "C2": -0.54, "H3": 0.01, "H4": -0.03, "H5": -0.02, "C6": -0.51, "H7": -0.05, "H8": -0.08, "H9": 0.02}, "work_function_eV": {"clean": 4.54, "with_it": 4.11}, "d_band_centre_of_the_bonded_atoms_when_clean_eV": 1.02, "moment_of_the_cell_μB": {"clean": 2.07, "with_it": 2.43}, "largest_move_of_a_slab_atom_Å": 0.4, "wavenumbers_cm-1": "59i 127 144 149 165 218 229 289 296 336 386 460 506 560 595 1185 1211 1317 1338 1355 1377 2681 2743 2751 2844 2919 2971", "structure_Å": "Ti1 0.00 0.00 1.20; C2 -0.40 -1.98 2.28; H3 0.49 -2.44 2.74; H4 -0.86 -1.28 3.01; H5 -1.17 -2.80 2.23; C6 2.66 -0.09 1.80; H7 3.36 -0.95 2.01; H8 1.78 -0.44 2.41; H9 3.09 0.76 2.37; Ti(s) -0.21 0.26 -1.29; Ti(s) -2.31 2.05 -0.20; Ti(s) 2.51 1.08 -0.16; Ti(s) -0.68 -2.54 0.09; Si(s) -2.32 -0.60 0.03; Si(s) 0.20 2.45 0.13; Si(s) 1.53 -1.31 -0.38"}}, "doubts": ["Some of these results are doubtful; see the notes after them."], "notes_on_the_results": {"doubts": ["Ti(CH3)2* has no spin in r²SCAN+rVV10, which would make the slab a stronger magnet. Its energy includes rev-vdW-DF2's change with spin less the clean slab's, of -0.03 eV.", "Ti(CH3)2* had the program's warning on its electronic state: unconfirmed state.", "Ti(CH3)* has no spin in r²SCAN+rVV10, which would make the slab a stronger magnet. Its energy includes rev-vdW-DF2's change with spin less the clean slab's, of -0.05 eV.", "Ti(CH3)* had the program's warning on its electronic state: changed order, unconfirmed state.", "CH3* has no spin in r²SCAN+rVV10, which would make the slab a stronger magnet. Its energy includes rev-vdW-DF2's change with spin less the clean slab's, of -0.03 eV.", "CH3* had the program's warning on its electronic state: unconfirmed state.", "The top has no spin in r²SCAN+rVV10, which would make the slab a stronger magnet. Its energy includes rev-vdW-DF2's change with spin less the clean slab's, of -0.03 eV.", "The top had the program's warning on its electronic state: unconfirmed state."]}, "run_times": ["a search for a fragment's poses with the learned potential PET-MAD (99 atoms): 593 s on 16 vCPUs (Intel Xeon).", "a search for a step's saddles with the learned potential PET-MAD (99 atoms): 1,168 s on 16 vCPUs (Intel Xeon).", "rev-vdW-DF2 search for a saddle and its ends in our DFT code, with the learned potential PET-MAD choosing the steps, 2 runs (99 atoms): 2,868 to 3,644 s each on 16 vCPUs (Intel Xeon).", "rev-vdW-DF2 relaxation of a slab in our DFT code (90 atoms): 360 s on 16 vCPUs (AMD EPYC).", "rev-vdW-DF2 single point on a slab in our DFT code, with a search for lower electronic states, 5 runs (90 to 99 atoms): 38 to 9,352 s each on 16 vCPUs (AMD EPYC, Intel Xeon).", "r²SCAN+rVV10 single point on a slab in our DFT code, with a search for lower electronic states, 2 runs (90 to 99 atoms): 334 to 596 s each on 16 vCPUs (Intel Xeon).", "optB88-vdW single point on a slab in our DFT code, with a search for lower electronic states, 2 runs (90 to 99 atoms): 889 to 1,095 s each on 16 vCPUs (AMD EPYC, Intel Xeon).", "RPBE single point on a slab in our DFT code, with a search for lower electronic states, 2 runs (90 to 99 atoms): 1,058 to 1,175 s each on 16 vCPUs (AMD EPYC, Intel Xeon).", "searches for saddles and their ends with a learned potential, and not DFT (99 atoms): 40 s on one shared H100.", "rev-vdW-DF2 force constants of an adsorbate by finite differences in our DFT code, 2 runs (99 atoms): 1,196 to 3,497 s each on 16 vCPUs (Intel Xeon)."]}